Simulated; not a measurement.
{"material": "amorphous SiO₂/largely crystalline HfO₂ with an oxide layer of 50% Lu and 50% Yb", "family": "dipole layers between amorphous silica and largely crystalline hafnia", "design": {"dopant": "Lu", "codopant": "Yb", "share": 50}, "added_cations_1e14_per_cm2": {"Lu": 3.63, "Yb": 3.63}, "method": "Learned potentials made this structure. NEP89 quenched the two films, and PET-MAD relaxed them, and then, with every mass set to 25 u, melted the middle of the stack at 5000 K, held it at 3200 K for 4.5 ps, cooled it to 1400 K in 9 ps and then to 100 K, and relaxed it. r²SCAN in VASP at 420 eV (PAW, Γ point, dipole correction) then relaxed it for up to 12 steps, towards 0.12 eV/Å. Atoms tagged 0 stayed where the potentials put them, and those tagged 2 moved as one body. A threshold shift is the vacuum step of a blank, which is the same stack with a layer of HfO₂, less this stack's. The learned potential is poor for open 4f shells, so it melted Lu in place of Yb, and only the DFT relaxation tells the two apart. There Yb is trivalent, with its 4f electrons held in the core, so their levels are left out of the gap. Our DFT code has no PAW file of Eu, Gd or Yb with 4f in the core, so VASP calculated these cells. The undoped ones are our DFT code's.", "check_against_measurements": "This method missed its check: for six elements, differences between mean shifts were 0.32 V off, where 0.25 was allowed and predicting no change gives 0.44. That supports a large change's direction, and not its size. The other quantities are unchecked. No measured shift was compared for Lu. No measured shift was compared for Yb.", "limits": "There is no silicon channel, gate metal or fixed charge, and the layer was put at the interface by hand. The potentials have no explicit long-range electrostatics. PET-MAD's energies favour large dipoles more than r²SCAN's do, so it probably exaggerates differences between layers. The slab's free faces can set its gap. The melt's height is fixed by an assumed volume for each oxide, which the added thickness mostly repeats.", "note": "This is one small glass. Its step scatters from glass to glass by 0.6 to 1.2 V, depending on the layer, so only the mean of many is a prediction. A state's shares are of its weight inside VASP's PAW spheres, and another division would give other shares.", "zero_of_the_shifts": "The blank only adds HfO₂ to HfO₂, which should shift nothing, yet its vacuum step lies 0.26 ± 0.05 V from that of the stack with no layer, for an unknown cause. So the zero of these shifts is unsure by about that much, and those from the blank were mostly more negative than the measured ones.", "threshold_shift_of_all_cells_V": {"mean": -0.288, "standard_error": 0.083, "cells": 128, "mean_from_the_stack_with_no_layer": -0.023}, "r2SCAN": {"vacuum_step_hafnia_less_silica_eV": -0.327, "slab_gap_eV": 4.052, "highest_filled_state_shares": {"O": 0.86, "Si": 0.0, "Hf": 0.04, "Yb": 0.1, "Lu": 0.0}, "lowest_empty_state_shares": {"O": 0.53, "Si": 0.42, "Hf": 0.01, "Yb": 0.02, "Lu": 0.03}, "threshold_shift_V": -1.291, "largest_force_left_eV_per_angstrom": 0.658, "dopants": {"Lu": {"effective_coordination_number": 5.02, "oxygen_bond_angstrom": 2.188, "share_of_its_oxygens_on_Si": 0.53, "share_of_its_oxygens_on_Hf": 0.63}, "Yb": {"effective_coordination_number": 5.15, "oxygen_bond_angstrom": 2.194, "share_of_its_oxygens_on_Si": 0.29, "share_of_its_oxygens_on_Hf": 0.71}}, "Si_O_Si_bridges": 42, "oxygens_on_one_Si": 12, "O_O_bonds": 0}, "structure_from_the_learned_potentials": {"cell_angstrom": [10.5, 10.5, 29.0], "elements": "O O O O O O Si Si O Si Si O Si Si O O O Si O O O O O Si O Si O O O O O O Si O O Si Si Si O Si O O O O Si O O O Si O O Si Si Si O Si O O O Si O Si O O O Si O O O Si O O O Hf O Hf O O Hf O O O O O Hf Hf O O O O O O Hf O Hf O O O O Hf O O O O O O Hf Hf Hf Hf O O Hf O O O Hf Hf O O O Hf O O O Hf Hf Hf O Hf O O O Hf Hf O O Hf O O O O O Hf O O O O O Yb O Lu O O O O Lu Yb Lu O Yb Lu O Yb", "tags": "01001011010111000000111110000110010111011001010100001110001000111111111121122112221212221211211211112221111212112222212221212222212112111211211111111111111111111111", "positions_angstrom": [[6.141, 8.973, 7.359], [8.081, 6.078, 13.083], [9.391, 1.949, 9.119], [10.166, 5.298, 6.313], [0.928, 7.613, 9.802], [6.963, 2.756, 8.471], [8.35, 3.199, 9.264], [3.238, 10.149, 14.36], [1.742, 6.793, 5.541], [4.159, 8.761, 10.582], [8.683, 5.002, 6.919], [8.911, 9.749, 13.603], [9.084, 3.169, 12.346], [9.117, 9.242, 12.068], [5.403, 3.307, 6.514], [3.148, 7.397, 7.718], [1.824, 9.548, 8.042], [3.17, 6.574, 6.313], [3.683, 3.306, 8.491], [4.172, 9.455, 9.108], [5.738, 7.26, 12.863], [10.418, 4.057, 12.151], [8.002, 3.658, 13.455], [3.512, 3.314, 10.127], [4.676, 7.229, 10.252], [0.199, 6.823, 6.063], [8.494, 9.266, 6.635], [4.538, 7.1, 5.584], [6.724, 8.22, 5.064], [3.787, 1.839, 10.7], [2.744, 8.526, 11.36], [7.877, 6.436, 6.698], [0.592, 8.653, 8.629], [2.148, 3.95, 10.749], [10.077, 9.801, 9.112], [9.03, 0.392, 9.578], [1.317, 7.743, 11.36], [3.294, 4.668, 14.649], [7.638, 0.006, 8.873], [7.123, 6.931, 12.143], [2.234, 4.186, 13.441], [3.407, 5.007, 6.564], [8.854, 4.558, 8.492], [4.96, 9.92, 11.396], [5.357, 8.448, 6.002], [9.781, 6.302, 15.492], [4.016, 9.436, 6.344], [8.914, 0.076, 11.148], [8.147, 7.855, 5.853], [7.968, 3.675, 6.233], [6.979, 1.038, 6.526], [7.304, 10.127, 7.346], [4.445, 0.902, 11.912], [5.352, 5.798, 9.98], [7.973, 8.202, 11.581], [4.506, 4.257, 7.48], [0.11, 7.644, 7.465], [5.345, 5.358, 8.394], [3.009, 3.779, 15.983], [3.329, 9.028, 7.792], [9.567, 7.525, 5.085], [6.842, 2.643, 6.861], [8.182, 3.294, 10.918], [8.814, 8.412, 18.698], [2.032, 9.115, 14.297], [9.06, 0.748, 14.215], [4.682, 4.414, 10.698], [4.714, 9.4, 14.617], [6.734, 5.858, 10.858], [1.45, 4.616, 12.088], [1.436, 6.244, 11.981], [3.289, 0.561, 12.988], [10.366, 3.707, 23.935], [3.355, 9.275, 18.535], [10.472, 2.787, 20.015], [10.364, 10.398, 22.409], [5.115, 9.279, 22.122], [6.878, 5.352, 20.195], [5.111, 6.792, 19.774], [5.114, 6.557, 21.923], [5.115, 4.028, 22.113], [6.863, 3.708, 23.932], [5.039, 0.266, 18.092], [8.614, 9.283, 22.116], [5.119, 1.591, 19.715], [6.865, 5.146, 22.403], [10.367, 6.514, 23.874], [10.362, 1.264, 23.886], [10.32, 8.831, 16.528], [1.614, 9.278, 22.118], [10.34, 5.767, 20.149], [3.33, 0.198, 20.214], [1.614, 7.805, 23.506], [1.583, 0.441, 18.05], [3.45, 4.17, 18.388], [8.616, 4.032, 22.12], [6.926, 6.528, 15.544], [10.323, 0.217, 20.223], [6.804, 2.754, 19.9], [8.248, 5.23, 14.923], [5.122, 1.306, 21.925], [8.615, 6.56, 21.92], [3.362, 8.954, 23.936], [8.627, 3.195, 18.392], [3.409, 5.348, 20.211], [6.799, 7.877, 20.19], [6.776, 4.209, 18.352], [1.615, 2.558, 23.511], [8.431, 6.746, 19.837], [5.114, 7.807, 23.509], [1.76, 2.957, 18.152], [7.442, 3.773, 16.26], [10.367, 5.144, 22.403], [3.365, 6.511, 23.878], [1.619, 6.555, 21.92], [10.363, 8.955, 23.933], [3.365, 10.392, 22.408], [10.412, 9.723, 18.299], [6.864, 6.514, 23.877], [6.865, 8.956, 23.935], [8.616, 1.312, 21.925], [1.664, 1.618, 19.797], [1.617, 4.025, 22.116], [0.101, 8.579, 12.03], [3.366, 3.705, 23.933], [3.366, 5.144, 22.403], [8.614, 7.81, 23.505], [5.116, 2.56, 23.507], [3.367, 1.263, 23.878], [8.67, 1.73, 19.876], [1.611, 1.305, 21.928], [1.17, 8.435, 19.113], [8.784, 0.699, 18.047], [6.865, 10.398, 22.41], [8.765, 2.232, 16.557], [10.172, 1.033, 15.375], [1.816, 5.587, 18.159], [8.615, 2.56, 23.512], [6.892, 0.297, 20.275], [5.09, 8.208, 18.327], [6.869, 1.265, 23.885], [10.335, 3.389, 16.359], [5.128, 2.947, 18.038], [1.755, 6.695, 19.832], [5.106, 5.478, 18.181], [3.404, 7.894, 20.076], [8.313, 5.845, 18.04], [7.68, 1.158, 15.051], [5.609, 1.826, 12.522], [8.493, 7.726, 16.593], [6.979, 9.274, 16.52], [0.012, 4.308, 18.355], [3.328, 0.767, 15.564], [3.09, 6.262, 14.948], [9.476, 1.729, 12.956], [3.427, 2.746, 19.943], [5.05, 7.268, 14.821], [6.797, 9.416, 18.683], [1.666, 2.005, 16.227], [4.814, 4.578, 14.039], [1.397, 7.646, 15.624], [6.03, 3.835, 12.539], [2.804, 8.412, 16.906], [5.693, 0.29, 15.917]]}, "structure_after_r2SCAN": {"cell_angstrom": [10.5, 10.5, 29.0], "elements": "O O O O O O Si Si O Si Si O Si Si O O O Si O O O O O Si O Si O O O O O O Si O O Si Si Si O Si O O O O Si O O O Si O O Si Si Si O Si O O O Si O Si O O O Si O O O Si O O O Hf O Hf O O Hf O O O O O Hf Hf O O O O O O Hf O Hf O O O O Hf O O O O O O Hf Hf Hf Hf O O Hf O O O Hf Hf O O O Hf O O O Hf Hf Hf O Hf O O O Hf Hf O O Hf O O O O O Hf O O O O O Yb O Lu O O O O Lu Yb Lu O Yb Lu O Yb", "tags": "01001011010111000000111110000110010111011001010100001110001000111111111121122112221212221211211211112221111212112222212221212222212112111211211111111111111111111111", "positions_angstrom": [[6.141, 8.973, 7.359], [8.24, 6.194, 12.916], [9.391, 1.949, 9.119], [10.166, 5.298, 6.313], [0.958, 7.617, 9.785], [6.963, 2.756, 8.471], [8.356, 3.201, 9.252], [3.118, 10.36, 14.155], [1.742, 6.793, 5.541], [4.18, 8.782, 10.591], [8.683, 5.002, 6.919], [9.034, 9.898, 13.608], [9.196, 3.3, 12.27], [9.15, 9.335, 12.068], [5.403, 3.307, 6.514], [3.148, 7.397, 7.718], [1.824, 9.548, 8.042], [3.17, 6.574, 6.313], [3.683, 3.306, 8.491], [4.172, 9.455, 9.108], [5.833, 7.409, 12.9], [10.518, 4.177, 12.026], [8.153, 3.795, 13.401], [3.642, 3.34, 10.132], [4.62, 7.226, 10.257], [0.199, 6.823, 6.063], [8.494, 9.266, 6.635], [4.538, 7.1, 5.584], [6.724, 8.22, 5.064], [4.085, 1.89, 10.639], [2.741, 8.628, 11.32], [7.877, 6.436, 6.698], [0.592, 8.653, 8.629], [2.294, 3.958, 10.789], [10.077, 9.801, 9.112], [9.037, 0.398, 9.572], [1.345, 7.812, 11.342], [3.498, 4.935, 14.479], [7.638, 0.006, 8.873], [7.164, 7.043, 12.106], [2.286, 4.37, 13.457], [3.407, 5.007, 6.564], [8.854, 4.558, 8.492], [5.02, 9.93, 11.38], [5.357, 8.448, 6.002], [9.992, 6.688, 15.241], [4.016, 9.436, 6.344], [8.942, 0.16, 11.143], [8.147, 7.855, 5.853], [7.968, 3.675, 6.233], [6.979, 1.038, 6.526], [7.304, 10.127, 7.346], [4.527, 0.909, 11.904], [5.391, 5.847, 9.975], [7.963, 8.364, 11.577], [4.506, 4.257, 7.48], [0.11, 7.644, 7.465], [5.345, 5.358, 8.394], [3.178, 4.157, 15.87], [3.329, 9.028, 7.792], [9.567, 7.525, 5.085], [6.842, 2.643, 6.861], [8.199, 3.356, 10.894], [8.929, 8.908, 18.285], [1.982, 9.257, 14.062], [9.194, 0.944, 14.109], [4.825, 4.422, 10.687], [4.65, 9.722, 14.358], [6.786, 6.02, 10.788], [1.553, 4.711, 12.054], [1.541, 6.325, 11.944], [3.139, 0.69, 12.72], [10.463, 4.3, 23.528], [3.497, 9.817, 18.191], [10.519, 3.338, 19.66], [10.462, 10.99, 22.002], [5.212, 9.872, 21.715], [6.975, 5.903, 19.802], [5.22, 7.331, 19.385], [5.211, 7.15, 21.516], [5.212, 4.62, 21.706], [6.96, 4.3, 23.525], [5.177, 0.805, 17.677], [8.712, 9.875, 21.71], [5.198, 2.125, 19.329], [6.962, 5.738, 21.996], [10.464, 7.106, 23.468], [10.46, 1.856, 23.479], [10.518, 9.205, 16.234], [1.711, 9.87, 21.711], [10.454, 6.316, 19.759], [3.437, 0.761, 19.816], [1.711, 8.398, 23.099], [1.639, 1.017, 17.673], [3.52, 4.679, 18.001], [8.713, 4.625, 21.713], [7.178, 6.833, 15.324], [10.414, 0.77, 19.827], [6.892, 3.285, 19.535], [8.494, 5.507, 14.759], [5.22, 1.899, 21.518], [8.712, 7.152, 21.513], [3.459, 9.546, 23.53], [8.717, 3.667, 18.03], [3.466, 5.908, 19.795], [6.92, 8.405, 19.77], [6.853, 4.703, 18.012], [1.712, 3.151, 23.104], [8.536, 7.268, 19.443], [5.211, 8.399, 23.102], [1.735, 3.546, 17.818], [7.418, 4.13, 15.983], [10.464, 5.736, 21.996], [3.462, 7.103, 23.471], [1.716, 7.147, 21.513], [10.46, 9.547, 23.526], [3.462, 10.984, 22.001], [10.523, 10.236, 17.907], [6.961, 7.106, 23.47], [6.962, 9.548, 23.528], [8.713, 1.905, 21.518], [1.711, 2.189, 19.425], [1.714, 4.618, 21.709], [0.096, 8.617, 11.973], [3.463, 4.297, 23.526], [3.463, 5.736, 21.996], [8.711, 8.402, 23.098], [5.213, 3.152, 23.1], [3.464, 1.855, 23.471], [8.747, 2.241, 19.508], [1.708, 1.898, 21.521], [1.298, 9.025, 18.769], [8.79, 1.135, 17.709], [6.962, 10.99, 22.003], [8.785, 2.659, 16.258], [10.272, 1.368, 15.26], [1.84, 6.205, 17.694], [8.712, 3.152, 23.105], [6.967, 0.835, 19.886], [5.217, 8.754, 17.983], [6.966, 1.858, 23.478], [10.272, 3.904, 15.914], [5.198, 3.493, 17.737], [1.857, 7.256, 19.426], [5.197, 6.006, 17.797], [3.513, 8.43, 19.69], [8.505, 6.279, 17.69], [7.79, 1.433, 14.836], [5.662, 1.731, 12.732], [8.662, 8.166, 16.194], [6.933, 9.555, 16.054], [0.026, 4.878, 17.986], [3.185, 1.083, 15.252], [3.433, 6.544, 14.736], [9.626, 1.846, 12.805], [3.481, 3.279, 19.538], [5.292, 7.732, 14.905], [6.951, 9.946, 18.281], [1.702, 2.467, 15.95], [4.914, 4.525, 13.822], [1.574, 7.836, 15.548], [6.169, 3.728, 12.5], [3.019, 8.834, 16.612], [5.72, 0.673, 15.47]]}, "run_times": ["melt and quench of 2 cells with the learned potential PET-MAD, 64 runs (164 atoms): 2,031 to 5,452 s each on 4 vCPUs (AMD EPYC, Intel Xeon).", "r²SCAN relaxation in VASP, 128 runs (164 atoms): 2,058 to 8,592 s each on 16 vCPUs (AMD EPYC, Intel Xeon).", "HSE06 single point in VASP, 4 runs (164 atoms): 1,301 to 2,022 s each on 16 vCPUs (AMD EPYC, Intel Xeon)."]}